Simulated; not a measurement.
{"material": "amorphous B₆₄Si₃₆ oxide", "family": "silicate glasses and oxynitrides", "design": {"base": "Si", "second": "B", "second_percent": 64, "third": null, "third_percent": 0, "fourth": null, "fourth_percent": 0, "nitrogen": 0}, "nominal_atomic_percent": {"B": 23.88, "O": 62.69, "Si": 13.43}, "method": "The learned potential PET-MAD-S 1.6 cooled 6 melts of about 100 atoms (starting temperature 4100 to 4500 K) at 110 to 120 K/ps, with its pressure corrected to DFT's, to 45% of their starting temperature, and then to 300 K in a few ps. r²SCAN+rVV10 then relaxed each glass's atoms and volume at 0 K. Springs kept the hot anions from pairing. So fast a quench leaves more disorder than a real glass has, and the composition may really crystallise or unmix. VASP then calculated the cells in r²SCAN+rVV10 at one k-point, without spin. A cell counts as relaxed if no force is over 0.15 eV/Å. A learned potential proposes how the ions follow a strain or a field, and directions in which it slides are pinned. That can leave one cell's modulus a fifth too high. The moduli are Voigt's averages, an upper bound. Neighbours are counted within 1.32 times the cation's usual distance to its three nearest anions, and their means are over the cations. The mean bond length averages each kind of bond's median. The formation energy is from the elements' crystals and molecules, whose runs had their own cutoff and k-meshes, with no correction. The electrons' responses are plain r²SCAN's. The spectrum is of independent electrons on a finer mesh, with the empty bands raised by HSE06's shift. Tauc's line is fitted where α is 30,000 to 200,000 per cm, and no gap is given where it ends well below the cells' lowest transitions. The index is at 633 nm, from ε∞ in a finite field, with that spectrum's dispersion.", "check_against_measurements": {"summary": "Against measurements on dense films and bulk glasses of oxides and oxynitrides, this method's mean error, and its root-mean-square error in a change, were: density 1% low and 5% (45 cases); Young's modulus 18% low and 21% (29 cases); index 1% high and 3% (34 cases); dielectric constant κ 3% low and 37% (76 cases); Tauc gap 13% low and 23% (31 cases, and 1 with no value). Over amorphous materials of all sorts, they were 1% high and 2% for 50 bond lengths, and 1% high and 13% for 53 coordination numbers. No formation energy or thermal conductivity was compared.", "properties": {"density": {"bar": "met", "least_change_taken_as_resolved": "12%"}, "Young's modulus": {"bar": "missed, with an error in a change of 21% (23% among films), against a bar of 11% and 64% for predicting no change", "least_change_taken_as_resolved": "26%"}, "refractive index": {"bar": "missed, with an error in a change of 4.1% among films, against a bar of 3.5% and 19% for predicting no change", "least_change_taken_as_resolved": "7%"}, "dielectric constant κ": {"bar": "missed, with an error in a change of 37% (45% among films), against a bar of 15% and 90% for predicting no change", "least_change_taken_as_resolved": "57%"}, "Tauc gap": {"bar": "missed, with an error in a change of 23%, against a bar of 9% and 39% for predicting no change", "least_change_taken_as_resolved": "26%"}, "mean bond length": {"bar": "missed, with an error in a change of 2.7% among films, against a bar of 2% and 22% for predicting no change", "least_change_taken_as_resolved": "4%"}, "mean coordination number": {"bar": "missed, with an error in a change of 13% (15% among films), against a bar of 10% and 69% for predicting no change", "least_change_taken_as_resolved": "17%"}}}, "density_g_per_cm3": {"mean": 2.002, "standard_error": 0.048, "cells": 6}, "youngs_modulus_gpa": {"mean": 31.721, "standard_error": 1.877, "cells": 6}, "refractive_index": {"mean": 1.471, "standard_error": 0.015, "cells": 4}, "static_dielectric_constant": {"mean": 3.779, "standard_error": 0.247, "cells": 4}, "tauc_gap_ev": {"mean": 8.086, "standard_error": 0.118, "cells": 4}, "mean_coordination": {"mean": 3.364, "standard_error": 0.007, "cells": 6}, "mean_bond_length_angstrom": {"mean": 1.475, "standard_error": 0.001, "cells": 6}, "formation_energy_ev_per_atom": {"mean": -2.697, "standard_error": 0.004, "cells": 6}, "reuss_lower_bound_on_youngs_modulus_gpa": 22.839, "neighbours": {"B": {"O": {"number": 3.007, "median_distance_angstrom": 1.367}}, "O": {"B": {"number": 1.146, "median_distance_angstrom": 1.367}, "Si": {"number": 0.857, "median_distance_angstrom": 1.618}}, "Si": {"O": {"number": 4.0, "median_distance_angstrom": 1.618}}}, "spectrum": {"note": "Near and below the gap it includes the defect states that so fast a quench leaves.", "photon_energy_ev": [7.1, 7.6, 8.1, 8.6, 9.1, 9.6, 10.1, 10.6, 11.1], "epsilon_2": [0.003, 0.005, 0.021, 0.144, 0.571, 1.186, 1.562, 1.796, 1.835]}, "notes_on_the_results": {"remarks": ["HSE06's highest filled and lowest empty levels at Γ, which may be a defect's, lie 7.49, 7.62, 7.50, 6.70 eV apart in the cells. It puts the six levels on each side of the gap 1.15 eV further apart, on average, than r²SCAN does.", "Tauc's line is fitted to the cells' mean r²SCAN spectrum of independent electrons, raised by that much, where α is 30,000 to 200,000 cm⁻¹. α first reaches 10,000 cm⁻¹ at 8.30 eV and 100,000 cm⁻¹ at 8.95 eV.", "The cells' own indices are 1.484, 1.489, 1.426, 1.482, and those cells' mean density is 2.030 g/cm³."]}, "run_times": ["melt and quench on the learned potential PET-MAD-S 1.6 (with VASP's single points, to correct its pressure), 6 runs (99 to 102 atoms): 6,067 to 10,093 s each on 4 vCPUs (AMD EPYC).", "r²SCAN+rVV10 relaxation in VASP, 6 runs (99 to 102 atoms): 343 to 1,279 s each on 16 vCPUs (AMD EPYC, Intel Xeon).", "r²SCAN response to a field in VASP, 4 runs (99 to 102 atoms): 839 to 1,749 s each on 16 vCPUs (AMD EPYC).", "r²SCAN response to a field in VASP (again, by damped steps, as the Born charges had missed their sum rule), 3 runs (99 to 102 atoms): 2,004 to 2,321 s each on 16 vCPUs (AMD EPYC).", "r²SCAN+rVV10 force constants in VASP, 4 runs (99 to 102 atoms): 485 to 731 s each on 16 vCPUs (AMD EPYC, Intel Xeon).", "r²SCAN+rVV10 elastic constants in VASP, 6 runs (99 to 102 atoms): 627 to 1,162 s each on 16 vCPUs (AMD EPYC, Intel Xeon).", "HSE06 levels in VASP, 4 runs (99 to 102 atoms): 124 to 159 s each on 16 vCPUs (AMD EPYC, Intel Xeon).", "r²SCAN optical spectrum in VASP, 4 runs (99 to 102 atoms): 477 to 611 s each on 16 vCPUs (AMD EPYC)."]}